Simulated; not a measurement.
{"film": "amorphous In–Ga–Zn oxide (In:Ga:Zn = 1:4:1)", "defect": "one added O", "series": "Added O atoms in amorphous In–Ga–Zn oxide (In:Ga:Zn = 1:4:1), from site to site", "method": "Plane-wave PAW DFT in our DFT code, at the one k-point (¼, ¼, ¼) and at the film's own fixed lattice. r²SCAN found the structures, with the middle of a smooth cutoff at 330 eV in the searches and then at 540 eV. HSE06, DD-PBE0 and HISS are single points at those structures, at 510 eV. DD-PBE0 has 1/ε∞ = 0.294 of exact exchange, by the film's calculated ε∞, and HISS is a double range-separated hybrid. An even number of electrons was relaxed without spin, and then tested for a lower magnetic state in r²SCAN, but in the hybrids only at a peroxide's saddles with a narrow gap. \"HSE06, relaxed\" is no single point, but has each structure converged again in HSE06. At each charge DFT relaxed starting structures about the site. Where a first round of those gave a form of the wanted sort, with an even number of electrons, a learned potential proposed more. The lowest form of that sort was taken, which needn't be the lowest in the cell. Where hops were searched, it then settled, step by step, into any lower minimum that it reaches with its charge kept, either over less than 0.2 eV or, if that minimum is no hop away, by a way no higher than its lowest hop. The film wasn't annealed about it. At −2 the added O is an oxide ion like the rest, and is taken to be the one that is left over when all O are matched to the perfect film's sites by the least movement. At 0 two O are bonded, as a peroxide. The first starts lay within about 3.5 Å of the chosen O, and were followed wherever they relaxed to. The charge −1, which has one hole within 4.2 Å of the added O, was searched from their forms. A single hole counts as trapped if two atoms have at least 0.45 of its spin in r²SCAN, by Hirshfeld's moments. r²SCAN tends to spread a hole, and to distort the film too little about it. It may find none where a hybrid would, and the hybrids' single points may bind one too weakly. That, or a missed form, would make the correlation energy U too low. So a hole was also relaxed in HSE06 directly, with the metals pushed back from one O near the defect, and the spin set there. It began from r²SCAN's lowest minimum, or from the form with no hole, and r²SCAN's starts may include its result. In \"HSE06, relaxed\", levels and comparisons between sites take the lower of the two forms, unless that hole went over 4.2 Å away. Where it's over 0.1 eV the lower, those comparisons leave out the other methods' values that involve this charge, as a film's means always do. They leave out those values in every method where HSE06's hole didn't stay at the defect, and r²SCAN's lies over 0.2 eV above one that spread or went elsewhere. A formation energy has the Fermi level at the same method's conduction edge, counts O from ½O₂ at rest, and has Kumagai and Oba's correction for a charge's images. A level (q/q′) is the Fermi level at which those charges' lowest forms tie. Unless they say otherwise, levels are counted from the same method's conduction edge in the perfect cell, with its atoms at rest, so a positive one is in the band. The valence edge is that cell's highest filled level, and a level under it means that the holes would rather be in the band. Two charges' forms may lie at different places, and what is calculated from both then includes the energy of that move. The edges are from a 2×2×2 mesh through Γ. Electrons that spread over more than a quarter of the atoms are the band's, and give no value. Atoms' charges and spins, lengths and harmonic wavenumbers are r²SCAN's, the last with all but the defect's own atoms held. A free energy adds the ideal gases, those atoms' modes and an O₂'s spin states, less the chosen O's three modes for each O of the film that those atoms include or replace, and no other change in the film's vibrations or edges. To see whether the glass itself had relaxed, each of r²SCAN's forms was undone and relaxed, which can miss a gain. A form one hop away wasn't, and may include one. It's the end of a hop that was recorded, and others may end lower. In, Ga and Zn count as bonded to O, F or N within 2.65, 2.35 and 2.5 Å, and to Cl within 0.35 more. Two anions are bonded within 2.1 Å, or 2.3 with Cl. A metal's count of O leaves out an added O₂. Its bond to O is broken or made if it passes that length by 0.15 Å on both sides. Coordinates are in Å from the middle of the defect's anions, or from the O that has most of a lone hole, as are a form's distances to the chosen site and to other forms. The film's change leaves out any atom that is added or taken out, with its bonds.", "film's_making": "The film is modelled by 8 cubic, periodic and stoichiometric cells of 174 atoms, with no surface and no hydrogen of their own. A learned potential cooled each from a melt, at 10 K/ps from 1,900 to 700 K, at no pressure. r²SCAN relaxed the cells to zero pressure, though a cube keeps a shear stress of about 1 GPa, and aged them: it put a vacancy (neutral, and +2) or a proton at each O, or a hydride beside each metal atom, relaxed, undid that and relaxed again, and kept any form that was over 0.04 eV lower with no O–O or metal–metal bond. A wider search can still find lower ones. A sputtered or ALD film isn't made so, and its structure may differ.", "known_errors": "At 30 sites of ten such defects in three compositions, r²SCAN's search was repeated with up to twice the starts and other random shakes. Of their 55 forms, 51 kept their energy within 0.05 eV. The other four differed by 0.3 to 0.5 eV (20 to 35% of r²SCAN's mean gap), two each way, so a search can miss a lower form. In cells four times as large, relaxed again in r²SCAN at the lower cutoff and with no new search, 55 formation energies moved by 0.13 eV, and 39 levels by 0.12 (root mean squares; both about 9% of that gap). Those of charged added O, of two holes and of two trapped electrons moved by up to 0.5. At the same structures, 16 r²SCAN levels differed in VASP by 0.04 eV, and 47 formation energies by 0.08 (root mean squares; 3 and 6% of that gap). From each method's conduction edge, 27 two-electron levels of added O, and of N, F or Cl in an O's place, lay on average 0.60 eV higher in r²SCAN than in the RPA with G₀W₀'s edge, and 0.42 higher in HSE06 (20 and 14% of G₀W₀'s gap). DD-PBE0's and HISS's differed from the RPA's by 2 and 4% of it (root mean squares).", "lab_check": "No energy or level of this defect in an amorphous film was compared with a measurement, so those and their trends with composition are unchecked. We found no sound measured energy of a peroxide of In, Ga or Zn. In crystals, the enthalpies of making Li₂O₂, SrO₂ and BaO₂ from their metals' oxides and O₂ were compared with measured ones, at 298 K and with r²SCAN's harmonic modes. HSE06's were too high by 0.29 eV for each added O (a root mean square; 49% of their size), which misses our bar of 0.2 eV, DD-PBE0's by 49%, HISS's by 41% and r²SCAN's by 27%. HSE06's changes between metals were off by 17% of the measured changes, within our bar of 50%. HSE06's gap of amorphous InGaZnO₄ is 21% under measured ones, and DD-PBE0's and HISS's are 8 to 9% over.", "cell": {"atoms": "In12 Ga48 Zn12 O102", "side_Å": 13.08, "film's_density_g/cm³": 5.53}, "site": "cell 6, site 145, an O that was chosen at random, apart from its cell's others, though its defect then led to a lower form of the cell", "cell's_gap_eV": {"r²SCAN": 1.55, "HSE06": 2.7, "DD-PBE0": 3.83, "HISS": 3.63, "HSE06, relaxed": 2.79}, "calculated_static_permittivity_in_the_correction": 11.9, "charges": [{"charge": "0", "starting_structures": "48", "it_is": "a peroxide ion", "bonds": ["O–O at 1.480 Å"], "its_anions": [{"atom": "O", "its_metals_(and_how_many_O_each_has)": "Ga at 1.85 Å (4 O)", "Bader_charge_e": -0.68}, {"atom": "O", "its_metals_(and_how_many_O_each_has)": "Ga at 1.89 Å (4 O), Ga at 2.12 Å (5 O)", "Bader_charge_e": -0.73}], "from_the_chosen_site_Å": 3.53, "film's_change": {"furthest_move": "O by 0.85 Å", "move_over_0.5_Å": "2 O", "bonds_broken": "2 Ga–O"}, "atoms_within_3.5_Å_xyz": "O -0.04 0.31 0.67; O 0.04 -0.31 -0.67; Ga 0.51 -2.05 -0.08; Ga 0.42 2.10 0.54; Ga 0.51 0.87 -2.36; O 0.89 2.33 -1.24; O 1.18 -2.10 1.66; O -3.11 0.25 -0.05; O -1.90 1.74 -1.82; Ga 0.02 -1.09 2.99; O -1.55 -1.67 2.27; O 0.29 -0.91 -3.09; O -1.22 2.87 0.98; Ga -2.88 -0.83 1.37; O 0.75 0.61 3.20; O -0.85 -3.27 -0.38; Ga -2.87 0.16 -1.87; O 1.72 -2.61 -1.41", "its_own_atoms'_wavenumbers_cm⁻¹": [896, 594, 530, 267, 230, 165], "formation_energy_eV": {"r²SCAN": 0.76, "HSE06": 0.91, "DD-PBE0": 0.87, "HISS": 0.73, "HSE06, relaxed": 0.91}, "to_add_for_a_free_energy_eV": {"against": "0.2 bar of O₂"}}, {"charge": "−1", "starting_structures": "9, of which 7 trapped their charge on other atoms", "its_anions": [{"atom": "O", "its_metals_(and_how_many_O_each_has)": "Ga at 1.88 Å (4 O), In at 2.19 Å (6 O)", "Bader_charge_e": -0.91, "spin": 0.62}], "atoms_with_at_least_0.1_of_the_hole's_spin": [{"atom": "O", "its_metals_(and_how_many_O_each_has)": "Ga at 1.88 Å (4 O), In at 2.19 Å (6 O)", "Bader_charge_e": -0.91, "spin": 0.62, "is_the_defect's_own_atom": true}, {"atom": "O", "its_metals_(and_how_many_O_each_has)": "Ga at 1.82 Å (4 O), Ga at 1.83 Å (4 O)", "Bader_charge_e": -1.19, "spin": 0.19, "from_the_first_Å": 2.42, "is_the_defect's_own_atom": false}, {"atom": "O", "its_metals_(and_how_many_O_each_has)": "Ga at 1.84 Å (4 O), In at 2.12 Å (6 O), In at 2.18 Å (6 O)", "Bader_charge_e": -1.21, "spin": 0.14, "from_the_first_Å": 2.33, "is_the_defect's_own_atom": false}], "from_the_chosen_site_Å": 3.1, "film's_change": {"furthest_move": "Ga by 0.80 Å", "move_over_0.5_Å": "1 Ga", "bonds_broken": "1 Ga–O"}, "atoms_within_3.5_Å_xyz": "O 0.00 0.00 0.00; Ga 1.82 0.46 0.03; In -0.24 -2.18 -0.02; O 0.10 -1.29 1.94; O -1.55 1.02 -1.56; Ga -1.37 -0.25 2.29; O 1.58 2.16 0.68; O -0.55 -1.95 -2.11; Ga -0.02 2.64 1.43; Ga -1.23 -0.33 -2.75; O 1.94 -2.32 -0.15; O 2.57 0.03 -1.66; O -1.06 1.55 2.44; Ga -0.69 2.62 -1.70; O -2.23 -2.28 0.65; O 3.00 -0.29 1.33", "formation_energy_eV": {"r²SCAN": -0.36, "HSE06": -0.17, "DD-PBE0": -0.64, "HISS": -0.59, "HSE06, relaxed": -0.21}, "of_which_the_images'_correction_in_r²SCAN_eV": 0.09, "the_hole_as_it_relaxed_in_HSE06_directly,_with_that_method's_lengths_and_spins": {"its_anions": [{"atom": "O", "its_metals_(and_how_many_O_each_has)": "Ga at 1.89 Å (4 O), In at 2.19 Å (6 O)", "spin": 0.71}], "atoms_with_at_least_0.1_of_the_hole's_spin": [{"atom": "O", "its_metals_(and_how_many_O_each_has)": "Ga at 1.89 Å (4 O), In at 2.19 Å (6 O)", "spin": 0.71, "is_the_defect's_own_atom": true}, {"atom": "O", "its_metals_(and_how_many_O_each_has)": "Ga at 1.83 Å (4 O), In at 2.12 Å (6 O), In at 2.18 Å (6 O)", "spin": 0.14, "from_the_first_Å": 2.28, "is_the_defect's_own_atom": false}, {"atom": "O", "its_metals_(and_how_many_O_each_has)": "Ga at 1.80 Å (4 O), Ga at 1.81 Å (4 O)", "spin": 0.11, "from_the_first_Å": 2.5, "is_the_defect's_own_atom": false}], "from_the_chosen_site_Å": 3.11, "from_the_other_charges'_forms_Å": {"0": 6.2, "−2": 0.7}, "film's_change": {"furthest_move": "Ga by 0.77 Å", "move_over_0.5_Å": "1 Ga", "bonds_broken": "1 Ga–O"}, "formation_energy_eV": {"HSE06, relaxed": -0.21}}}, {"charge": "−2", "starting_structures": "39", "it_is": "an oxide ion", "its_anions": [{"atom": "O", "its_metals_(and_how_many_O_each_has)": "Ga at 1.84 Å (4 O), Ga at 2.16 Å (5 O), In at 2.18 Å (6 O)", "Bader_charge_e": -1.32}], "from_the_chosen_site_Å": 3.66, "film's_change": {"furthest_move": "Ga by 0.98 Å", "move_over_0.5_Å": "1 Ga and 1 O", "bonds_broken": "1 Ga–O", "bonds_made": "1 Ga–O"}, "atoms_within_3.5_Å_xyz": "O 0.00 0.00 0.00; Ga 1.69 0.44 0.57; Ga -1.12 -0.26 -1.83; In -0.24 -2.07 0.63; O -0.70 -2.09 -1.46; O -1.99 1.34 -1.30; O 0.08 -1.16 2.57; O 2.69 0.05 -1.03; O 1.53 2.11 1.34; Ga -0.72 2.67 -1.05; O 1.96 -2.31 0.48; O 0.02 0.27 -3.17; Ga -1.42 -0.21 3.01; O 1.06 2.92 -1.37; Ga -0.03 2.69 2.11; O -2.24 -2.22 1.32", "its_own_atoms'_wavenumbers_cm⁻¹": [580, 397, 290], "formation_energy_eV": {"r²SCAN": -1.68, "HSE06": -1.82, "DD-PBE0": -2.77, "HISS": -2.62, "HSE06, relaxed": -1.93}, "of_which_the_images'_correction_in_r²SCAN_eV": 0.4, "to_add_for_a_free_energy_eV": {"against": "0.2 bar of O₂", "100 °C": 0.38}}], "between_the_charges'_forms_in_r²SCAN_Å": {"0 and −1": 6.2, "0 and −2": 6.8, "−1 and −2": 0.7}, "levels_from_the_conduction_edge_eV": {"(0/−2)": {"r²SCAN": -1.22, "HSE06": -1.36, "DD-PBE0": -1.82, "HISS": -1.67, "HSE06, relaxed": -1.42}, "(0/−1)": {"r²SCAN": -1.12, "HSE06": -1.08, "DD-PBE0": -1.51, "HISS": -1.32, "HSE06, relaxed": -1.12}, "(−1/−2)": {"r²SCAN": -1.32, "HSE06": -1.65, "DD-PBE0": -2.13, "HISS": -2.03, "HSE06, relaxed": -1.72}}, "those_levels_over_the_valence_edge_eV": {"(0/−2)": {"r²SCAN": 0.33, "HSE06": 1.33, "DD-PBE0": 2.01, "HISS": 1.95, "HSE06, relaxed": 1.37}, "(0/−1)": {"r²SCAN": 0.44, "HSE06": 1.62, "DD-PBE0": 2.32, "HISS": 2.31, "HSE06, relaxed": 1.68}, "(−1/−2)": {"r²SCAN": 0.23, "HSE06": 1.04, "DD-PBE0": 1.71, "HISS": 1.6, "HSE06, relaxed": 1.07}}, "correlation_energy_U,_the_second_electron's_level_less_the_first's_eV": {"r²SCAN": -0.21, "HSE06": -0.57, "DD-PBE0": -0.61, "HISS": -0.72, "HSE06, relaxed": -0.61}, "stablest_of_these_charges_at_the_conduction_edge,_before_any_hop": {"r²SCAN": "−2", "HSE06": "−2", "DD-PBE0": "−2", "HISS": "−2", "HSE06, relaxed": "−2"}, "those_methods_agree_on_it": true, "notes": ["Adding this defect and undoing it lowered the cell by 0.20 eV in r²SCAN, so the search began again from the lower cell, in which the chosen O may have moved, and all values are counted from that."], "note_on_the_runs": "A run of rough relaxations has up to four, with the time of all and the steps of the longest.", "run_times": ["rough r²SCAN relaxations of a search, in our DFT code, 80 runs (174 to 175 atoms): 77 to 1,885 s each on 4 vCPUs (AMD EPYC, AMD EPYC 9755, Intel Xeon).", "relaxations with a learned potential, and not DFT, 4 runs (175 atoms): 5 to 7 s each on one shared H100.", "r²SCAN relaxation and single point, in our DFT code, 12 runs (174 to 175 atoms): 165 to 748 s each on 8 vCPUs (AMD EPYC, AMD EPYC 9755, Intel Xeon).", "single points in HSE06, DD-PBE0, HISS, with the search for lower states, in our DFT code, 8 runs (174 to 175 atoms): 42 to 123 s each on one H100.", "HSE06 relaxation and single point, in our DFT code, 10 runs (174 to 175 atoms): 23 to 72 s each on one H100.", "r²SCAN force constants by finite differences, in our DFT code, 6 runs (174 to 175 atoms): 219 to 670 s each on 8 vCPUs (AMD EPYC, AMD EPYC 9755, Intel Xeon, Intel Xeon 6975P-C).", "the molecule O₂ in each method, in our DFT code (2 atoms): 68 s on one H200.", "single points in r²SCAN, HSE06, DD-PBE0, HISS, with the search for lower states, in our DFT code (174 atoms): 134 s on one H100.", "single points in HSE06, with the search for lower states, in our DFT code (174 atoms): 42 s on one H100."]}